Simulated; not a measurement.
{"series": "SiCl3OCH(CH3)2*, on the clean faces of conductors", "what_changes": "the face", "about": "These values are gathered from the members' own records, and the series may have further members that aren't given here. A pair of members is compared in the methods that have both. The methods disagree on it if two put it in opposite orders, each by more than any stated margin, and it's otherwise too close to tell if one is within that margin. Signs are counted likewise. A percentage is null where the mean size is within the margin. Agreement between methods doesn't show that they're right.", "quantities": [{"quantity": "the energy of SiCl3OCH(CH3)2(g) → SiCl3OCH(CH3)2*, in eV", "methods_and_checks": ["Plane-wave PAW DFT. rev-vdW-DF2 made the structures and vibrations, from starts that learned potentials proposed, and r²SCAN+rVV10, optB88-vdW and RPBE are single points on those structures. optB88-vdW is close kin to rev-vdW-DF2, so their agreement shows little, and RPBE has no dispersion, so it binds large fragments too weakly. A star marks what is adsorbed. Each fragment is alone in its cell on a clean face, where a film that grows is crowded and rough. Energies are electronic, with no zero-point energy unless they say so. Against 9 binding energies of H, O and small molecules on Ru, Rh and Ir, derived from measurements, the mean absolute error was 0.33 eV (29% of the mean size) in rev-vdW-DF2, 0.49 (43%) in r²SCAN+rVV10, 0.33 (29%) in optB88-vdW and 0.29 (25%) in RPBE. In rev-vdW-DF2, all of them were too strong. RPBE's error is mostly that of NH₃ and two alkanes, which it binds too weakly or not at all. In rev-vdW-DF2, 7 differences between them of over 0.2 eV (0.61 on average) were 25% off, and 100% had the right sign. So rev-vdW-DF2 missed our pass mark (0.2 eV and 25%, with differences under 50% off and 85% right in sign). Trends between faces are barely tested. No measured case had a halogen, a precursor or a large ligand, or was on Mo or a compound."], "members": [{"member": "C49-TiSi₂(021)", "rev-vdW-DF2": -0.55, "r²SCAN+rVV10": -0.55, "optB88-vdW": -0.7, "RPBE": 0.25}, {"member": "C54-TiSi₂(111)", "rev-vdW-DF2": -0.58, "r²SCAN+rVV10": -0.58, "optB88-vdW": -0.74, "RPBE": 0.3}, {"member": "C54-TiSi₂(131)", "rev-vdW-DF2": -1.19, "r²SCAN+rVV10": -1.27, "optB88-vdW": -1.34, "RPBE": 0.32}, {"member": "Ti₅Si₃(0001)", "note": "It has no spin in r²SCAN+rVV10, which would make the slab a stronger magnet. Its energy includes rev-vdW-DF2's change with spin less the clean slab's, of -0.01 eV. It had the program's warning on its electronic state: unconfirmed state. In DFT 1 of its 3 starts didn't stay whole, and the lowest of those became SiCl2OCH(CH3)2* + Cl*, so this minimum may be a high and short-lived one, whose energy is no guide to how strongly the face binds it.", "rev-vdW-DF2": -2.57, "r²SCAN+rVV10": -2.54, "optB88-vdW": -2.61, "RPBE": -0.79}], "agreement": {"margin": 0.05, "all methods but RPBE": {"on_each_member's_sign": {"agree": 4, "disagree": 0}, "on_each_pair's_order": {"agree": 5, "disagree": 0, "too_close_to_tell": 1}}, "all methods": {"on_each_member's_sign": {"agree": 1, "disagree": 3}, "on_each_pair's_order": {"agree": 3, "disagree": 1, "too_close_to_tell": 2}}, "r²SCAN+rVV10 against rev-vdW-DF2": {"on_each_member's_sign": {"agree": 4, "disagree": 0}, "on_each_pair's_order": {"agree": 5, "disagree": 0, "too_close_to_tell": 1}, "mean_difference": -0.0125, "mean_absolute_difference_as_percent_of_the_mean_size": 2.2, "mean_absolute_difference_in_changes_between_members_as_percent_of_their_mean_size": 4.9}, "optB88-vdW against rev-vdW-DF2": {"on_each_member's_sign": {"agree": 4, "disagree": 0}, "on_each_pair's_order": {"agree": 5, "disagree": 0, "too_close_to_tell": 1}, "mean_difference": -0.125, "mean_absolute_difference_as_percent_of_the_mean_size": 10.2, "mean_absolute_difference_in_changes_between_members_as_percent_of_their_mean_size": 5.4}, "RPBE against rev-vdW-DF2": {"on_each_member's_sign": {"agree": 1, "disagree": 3}, "on_each_pair's_order": {"agree": 3, "disagree": 1, "too_close_to_tell": 2}, "mean_difference": 1.24, "mean_absolute_difference_as_percent_of_the_mean_size": 101.6, "mean_absolute_difference_in_changes_between_members_as_percent_of_their_mean_size": 53.5}}}]}